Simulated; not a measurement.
{"series": "Capture at the (0/-1) level of H_i in silicon, alone and with a neighbouring defect", "what_changes": "the neighbour", "about": "These values are gathered from the members' own records, and the series may have further members that aren't given here. A pair of members is compared in the methods that have both. The methods disagree on it if two put it in opposite orders, each by more than any stated margin, and it's otherwise too close to tell if one is within that margin. Signs are counted likewise. A percentage is null where the mean size is within the margin. Agreement between methods doesn't show that they're right.", "quantities": [{"quantity": "the level above the valence band, in eV", "methods_and_checks": ["DFT, in supercells of 120 to 224 sites, with the screened hybrid HSE06, r²SCAN with 1/ε∞ of exact exchange (DD-r²SCAN), the middle-range hybrid HISS and plain r²SCAN. Each has its own band edges and its own curves, along the line between the two charges' minima. A small v is a vacancy. HSE06's levels passed their lab check, missing 55 measured ones, mostly in Si, Ge and GaN, by 0.13 eV on average (10% of the gap), while HISS's and r²SCAN's failed it. HSE06's differences within a host missed by 0.14 eV, nearly their own mean size, its only three in oxides were about 0.4 eV too shallow, and no gate oxide or silicon nitride was checked."], "members": [{"member": "v_Si–H_i", "note": "Its own record has further notes.", "HSE06": 0.79, "HISS": 0.96, "r²SCAN": 0.55}, {"member": "C_Si–H_i", "note": "It's outside the gap in r²SCAN.", "HSE06": 1.11, "DD-r²SCAN": 1.09, "HISS": 1.4, "r²SCAN": 0.82}, {"member": "C_i–H_i", "note": "It's outside the gap in r²SCAN.", "HSE06": 1.07, "DD-r²SCAN": 1.08, "HISS": 1.4, "r²SCAN": 0.81}, {"member": "Zn_Si–H_i", "HSE06": 0.27, "DD-r²SCAN": 0.26, "HISS": 0.41}, {"member": "Pd_Si–H_i", "note": "Its own record has further notes.", "HSE06": 0.81, "DD-r²SCAN": 0.8, "HISS": 1.04}, {"member": "Ag_Si–H_i", "note": "Its own record has further notes.", "HSE06": 0.76, "DD-r²SCAN": 0.75, "HISS": 0.96, "r²SCAN": 0.56}, {"member": "Sn_Si–H_i", "note": "0 is never the stable charge.", "HSE06": 0.58, "DD-r²SCAN": 0.58, "HISS": 0.78, "r²SCAN": 0.38}, {"member": "Pt_Si–H_i", "note": "Its own record has further notes.", "HSE06": 0.68, "DD-r²SCAN": 0.71, "HISS": 0.85, "r²SCAN": 0.54}, {"member": "Au_Si–H_i", "note": "Its own record has further notes.", "HSE06": 0.63, "DD-r²SCAN": 0.63, "HISS": 0.82, "r²SCAN": 0.44}]}, {"quantity": "the mean of the two charges' relaxation energies, in eV", "methods_and_checks": ["DFT, in supercells of 120 to 224 sites, with the screened hybrid HSE06, r²SCAN with 1/ε∞ of exact exchange (DD-r²SCAN), the middle-range hybrid HISS and plain r²SCAN. Each has its own band edges and its own curves, along the line between the two charges' minima. A small v is a vacancy. These missed their lab check: 20 in HSE06, mostly in GaN, were too large by 0.17 eV on average (53% of their mean), as an offset and not a factor, though changes within a host were good to 28%."], "members": [{"member": "v_Si–H_i", "note": "Its own record has further notes.", "HSE06": 0.24, "DD-r²SCAN": 0.2, "HISS": 0.21, "r²SCAN": 0.18}, {"member": "C_Si–H_i", "HSE06": 0.09, "DD-r²SCAN": 0.09, "HISS": 0.11, "r²SCAN": 0.06}, {"member": "C_i–H_i", "HSE06": 0.2, "r²SCAN": 0.15}, {"member": "Zn_Si–H_i", "note": "HSE06's and DD-r²SCAN's rest on an extended curve.", "DD-r²SCAN": 0.12}, {"member": "Pd_Si–H_i", "note": "Its own record has further notes.", "DD-r²SCAN": 0.17, "HISS": 0.21}, {"member": "Ag_Si–H_i", "note": "Its own record has further notes.", "HISS": 0.16, "r²SCAN": 0.1}, {"member": "Sn_Si–H_i", "note": "0 is never the stable charge.", "HSE06": 0.11, "DD-r²SCAN": 0.1, "r²SCAN": 0.09}, {"member": "Pt_Si–H_i", "note": "Its own record has further notes.", "HISS": 0.16, "r²SCAN": 0.12}, {"member": "Au_Si–H_i", "note": "Its own record has further notes.", "HSE06": 0.18, "DD-r²SCAN": 0.17, "HISS": 0.21}]}, {"quantity": "the classical barrier to capturing an electron, in eV, where the level is in the gap and the curves give one under 2.5", "methods_and_checks": ["DFT, in supercells of 120 to 224 sites, with the screened hybrid HSE06, r²SCAN with 1/ε∞ of exact exchange (DD-r²SCAN), the middle-range hybrid HISS and plain r²SCAN. Each has its own band edges and its own curves, along the line between the two charges' minima. A small v is a vacancy. These missed their lab check: half of 16 in HSE06 were 0.12 to 2.3 eV where the measured activation energy is under 0.09, so a high one doesn't show that the real capture is slow."], "members": [{"member": "v_Si–H_i", "note": "Its own record has further notes. HSE06's and r²SCAN's rest on an extended curve.", "HSE06": 0.01, "DD-r²SCAN": 0.06, "HISS": 0.04, "r²SCAN": 0.0}, {"member": "C_Si–H_i", "HSE06": 0.01, "DD-r²SCAN": 0.0, "HISS": 0.01}, {"member": "C_i–H_i", "HSE06": 0.02, "DD-r²SCAN": 0.02, "HISS": 0.05}, {"member": "Zn_Si–H_i", "note": "HSE06's, DD-r²SCAN's and HISS's rest on an extended curve."}, {"member": "Pd_Si–H_i", "note": "Its own record has further notes.", "r²SCAN": 0.0}, {"member": "Ag_Si–H_i", "note": "Its own record has further notes. HSE06's, DD-r²SCAN's, HISS's and r²SCAN's rest on an extended curve."}, {"member": "Sn_Si–H_i", "note": "0 is never the stable charge. HSE06's, HISS's and r²SCAN's rest on an extended curve."}, {"member": "Pt_Si–H_i", "note": "Its own record has further notes. HSE06's is not found, as the level stops moving."}, {"member": "Au_Si–H_i", "note": "Its own record has further notes. HSE06's is not found, as too few points count."}]}, {"quantity": "the classical barrier to capturing a hole, in eV, where the level is in the gap and the curves give one under 2.5", "methods_and_checks": ["DFT, in supercells of 120 to 224 sites, with the screened hybrid HSE06, r²SCAN with 1/ε∞ of exact exchange (DD-r²SCAN), the middle-range hybrid HISS and plain r²SCAN. Each has its own band edges and its own curves, along the line between the two charges' minima. A small v is a vacancy. These missed their lab check: half of 16 in HSE06 were 0.12 to 2.3 eV where the measured activation energy is under 0.09, so a high one doesn't show that the real capture is slow."], "members": [{"member": "v_Si–H_i", "note": "Its own record has further notes. HSE06's is 0.4 to over 2.5, by where the extension begins. r²SCAN's rests on an extended curve. In HSE06 the range of the hole's barrier includes an extension from a point at which two orbitals seem to mix, which tends to be too high."}, {"member": "C_Si–H_i", "note": "HSE06's, DD-r²SCAN's and HISS's rest on an extended curve."}, {"member": "C_i–H_i", "note": "HSE06's is not found, as too few points count."}, {"member": "Zn_Si–H_i", "note": "HSE06's and HISS's rest on an extended curve.", "HSE06": 0.06}, {"member": "Pd_Si–H_i", "note": "Its own record has further notes. HSE06's is not found, as the level stops moving."}, {"member": "Ag_Si–H_i", "note": "Its own record has further notes. HSE06's is 1.3 to 2.3, by where the extension begins. DD-r²SCAN's and r²SCAN's rest on an extended curve."}, {"member": "Sn_Si–H_i", "note": "0 is never the stable charge. HSE06's, DD-r²SCAN's and r²SCAN's rest on an extended curve."}, {"member": "Pt_Si–H_i", "note": "Its own record has further notes. HSE06's, DD-r²SCAN's, HISS's and r²SCAN's rest on an extended curve."}, {"member": "Au_Si–H_i", "note": "Its own record has further notes. HSE06's is not found, as the level stops moving."}]}]}